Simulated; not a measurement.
{"formula": "Ba2CuWO6", "space_group": "C2/m", "property": "relaxed structure and formation energy", "method": {"name": "r²SCAN", "program": "dft", "known_error": "On oxides and halides in our tests, it missed measured formation enthalpies by 0.07 eV per atom and volumes by 1% on average. Its competing phases and elements may have used any of our builds. Put on one zero, their energies agreed within 0.13 meV per atom in nine of ten, but about one magnetic run in fifty ended in another state."}, "notes": ["A learned potential took the relaxation's first steps, and DFT finished it. No distortion of lower symmetry was looked for, except any that an order of spins or orbitals brings, so the crystal may be unstable against one.", "The values with spin–orbit coupling rest on a further run, with no atom moved and the spins started along c. All the others leave it out.", "The hull is built from a list of measured and predicted phases of these elements, in the same method. Most of those were relaxed by a learned potential and then loosely by DFT, which in a few left the potential's cell as it was.", "In our tests the cohesive energies of 22 transition metals missed by 0.4 eV per atom on average, and a compound carries its elements' errors in proportion.", "A label such as Ba1 counts that element's sites, in the structure's order.", "The formation energy is relative to bcc Ba, fcc Cu, bcc W and O₂ molecules.", "r²SCAN can choose the wrong magnetic order, or give one to a crystal that really has none."], "caution": "Some of these results are doubtful; see the notes after them.", "structure": {"cell": {"a": 10.242, "b": 5.695, "c": 10.022, "beta": 107.91}, "sites": [["Ba", "4i", 0.1296, 0, 0.3791], ["Ba", "4i", 0.2829, 0, 0.8502], ["Cu", "4i", 0.4046, 0, 0.2156], ["W", "2a", 0, 0, 0], ["W", "2d", 0, 0.5, 0.5], ["O", "4i", 0.1825, 0, 0.127], ["O", "4i", 0.3643, 0, 0.5959], ["O", "8j", 0.0513, 0.2417, 0.8908], ["O", "8j", 0.1037, 0.2679, 0.6308]], "relaxed_in": "r²SCAN", "before_relaxation": {"source": "a calculated one from the Alexandria database", "space_group": "R-3m", "cell": {"a": 5.888, "c": 28.882}, "sites": [["Ba", "6c", 0, 0, 0.1269], ["Ba", "6c", 0, 0, 0.2823], ["Cu", "6c", 0, 0, 0.4045], ["W", "3a", 0, 0, 0], ["W", "3b", 0, 0, 0.5], ["O", "18h", 0.1555, 0.8445, 0.4601], ["O", "18h", 0.1567, 0.8433, 0.0391]]}}, "values": {"formation_energy_eV_per_atom": -2.478, "energy_above_hull_meV_per_atom": 37, "cohesive_energy_eV_per_atom": 5.78, "band_gap_eV": 1.15, "gap_is_direct": false, "least_direct_gap_eV": 1.19, "density_g_per_cm3": 7.38, "volume_Å3_per_atom": 13.91, "magnetic_order": "antiferromagnetic", "kind_of_order_is_decided_in_this_method": true, "net_moment_μB_per_formula_unit": 0.0, "formation_energy_with_spin_orbit_eV_per_atom": -2.472, "band_gap_with_spin_orbit_eV": 1.14, "dimensions_of_bonding": 3, "is_polar": false, "nearest_neighbours_Å": {"W–O": 1.91, "Cu–O": 1.95, "Ba–O": 2.7}, "neighbours": {"Ba1 and Ba2": "12 O at 2.70 to 3.24 Å", "Cu": "6 O (5 at 1.95 to 2.17 and 1 at 2.53 Å) [CuO₆ octahedron, uneven bonds, angles 72 to 100°]", "W1 and W2": "6 O at 1.91 to 1.93 Å [WO₆ octahedron, angles 86 to 94°]", "O1": "1 W at 1.91 Å, 1 Cu at 2.17 Å (W–O–Cu 164°) and 4 Ba (1 at 2.74, 2 at 2.87 and 1 at 3.24 Å)", "O2": "1 W at 1.92 Å, 1 Cu at 2.53 Å and 4 Ba (1 at 2.70, 2 at 2.86 and 1 at 2.92 Å)", "O3 and O4": "1 W at 1.93 Å, 1 Cu at 1.95 to 2.05 Å (W–O–Cu 86 to 176°) and 4 Ba at 2.81 to 3.09 Å"}, "shortest_distances_of_other_pairs_Å": {"Cu–W": 2.71, "Ba–Cu": 3.38, "Ba–W": 3.51, "Ba–Ba": 3.93}, "lowest_mixture_of_other_formulas": [{"formula": "Ba2WO5", "space_group": "Pnma", "share_of_atoms": 0.8, "formation_energy_eV_per_atom": -2.951, "structure_is_from": "the Materials Project"}, {"formula": "CuO", "space_group": "C2/c", "share_of_atoms": 0.2, "formation_energy_eV_per_atom": -0.771, "structure_is_from": "the Materials Project"}], "energy_above_that_mixture_meV_per_atom": 37}, "measured": ["Measured on Ba2CuWO6 (I4/m): volume 13.37 Å³/atom (diffraction)."], "notes_on_the_results": {"notes": ["The crystal's relaxation began in space group R-3m with 20 atoms in the primitive cell, and didn't keep that symmetry.", "Through its 12 O, Ba1 shares faces with 7 Ba, 3 Cu and 4 W, and corners with 9 Ba and 3 Cu. Through its 12 O, Ba2 shares faces with 7 Ba, 4 Cu and 3 W, and corners with 9 Ba and 3 W. Through its 6 O, Cu shares faces with 7 Ba and 1 W, and corners with 3 Ba and 3 W. Through its 6 O, W1 shares faces with 8 Ba, and corners with 6 Cu. Through its 6 O, W2 shares faces with 6 Ba and 2 Cu, and corners with 6 Ba.", "Another structure of this formula, one from the Materials Project in space group I4/mmm, lies 25 meV per atom below the crystal. That structure has a formation energy of −2.503 eV per atom and 13.5 Å³ per atom, and is listed with 10 atoms in its primitive cell. On its own mesh of k-points, that structure's gap is 1.4 eV in r²SCAN (a full calculation may find another magnetic order, and a gap that differs by about 1 eV).", "Against the structure on which the magnetic orders were first compared, the lowest one's relaxation strains the crystal by up to 3.2% and shifts atoms by up to 0.26 Å.", "The band gap is indirect, from Γ to a point near k = (1, 0.31, −0.5). The least direct gap lies at a point near k = (0, 0.2, 0). Here k is in the reciprocal axes of the conventional cell.", "Without a U, the gap in r²SCAN of a compound with moments on an open d shell can be several times too narrow."]}, "run_times": {"relaxation_and_ground_state": ["The learned potential PET-MAD, first guess at the structure, which DFT may not use (20 atoms): 14 s on 4 vCPUs (AMD EPYC).", "r²SCAN single point, 9 runs (20 atoms): from 7 s (64 k-points, light settings) to 17 s (64 k-points, spin-polarised, light settings) on 4 vCPUs (AMD EPYC), summing to 1.7 min.", "r²SCAN single point, 22 runs (spin-polarised): from 9 s (20 atoms, 49 k-points, light settings) to 2.3 min (80 atoms, 64 k-points, light settings) on 16 vCPUs (AMD EPYC), summing to 9.6 min.", "r²SCAN relaxation, 3 runs (spin-polarised): from 24 s (20 atoms, 196 k-points, 6 steps) to 51 s (40 atoms, 36 k-points, 8 steps) on 16 vCPUs (AMD EPYC), summing to 1.9 min.", "r²SCAN single point with band energies, 4 runs (20 atoms, spin-polarised): from 10 s (24 k-points, bands at 13 k-points) to 60 s (160 k-points, bands at 80 k-points) on 16 vCPUs (AMD EPYC), summing to 2.5 min.", "r²SCAN+SOC single point with band energies (20 atoms, 24 k-points, bands at 13 k-points): 29 s on 16 vCPUs (AMD EPYC).", "Together these used 4.0 vCPU-hours."]}}